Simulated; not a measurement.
{"formula": "LaRu2Si2", "space_group": "I4/mmm", "property": "optical response and colour of a metal", "method": {"name": "r²SCAN", "program": "dft", "known_error": "In our tests on 21 metals, its reflectance near 633 nm missed the measured one by 4 percentage points in the median, but by 19 to 28 in copper, TiN and AuAl₂, and in an earlier test by 38 in VN."}, "notes": ["The spectrum is that of independent particles, without local fields or spin–orbit coupling. The free electrons' damping isn't calculated, but taken as 0.1 eV. The transitions between bands are smeared by 0.1 eV, and their lifetimes, which would smooth peaks and dips, are left out.", "A reflectance is a flat surface's at normal incidence, and the colour is that of its mirror reflection in daylight. They and ε are means over polarisations. The film is free-standing and has that mean ε, and the sunlight is AM1.5G. The sphere is far smaller than the wavelength, and a value for a range is a mean over photon energy.", "r²SCAN misplaces the f levels of La, so the transitions from or to them are unreliable.", "The lowest plasmon is taken as the first energy at which ε₁ rises through zero with an ε₂ under 2, or under 5 if that zero is sharp. The strongest peak of energy loss can lie far higher. Over 8 eV ε₁ often grazes zero, so the plasmon can be many eV wide, and another zero could have counted. Its energy hasn't been tested against measurement."], "values": {"unscreened_plasma_energy_of_free_electrons_eV": 4.19, "least_unscreened_plasma_energy_over_polarisations_eV": 3.4, "polarisation_of_plasmon_and_onset": "along c", "lowest_plasmon_eV": 15.28, "interband_onset_eV": null, "reflectance_percent": {"450 nm": 39, "550 nm": 49, "633 nm": 47, "650 nm": 46}, "permittivity_at_633_nm": {"ε1": 7.4, "ε2": 17}, "interband_ε2": {"0.5 eV": 24, "0.75 eV": 27, "1 eV": 22, "1.25 eV": 13, "1.5 eV": 12, "2 eV": 17, "3 eV": 12, "5 eV": 10}, "colour_CIELAB": {"L*": 74, "a*": -2, "b*": 10, "C*": 10}, "sunlight_absorbed_by_an_opaque_piece_percent": 50, "daylight_through_a_10_nm_film_percent": 28, "width_of_hyperbolic_range_eV": 0.0, "absorption_of_a_small_sphere_in_water_um2_per_um3": {"400 to 700 nm": 16, "700 to 1350 nm": 7.6}, "mean_interband_ε2_from_800_to_2500_nm": 20}, "structure": {"cell": {"a": 4.228, "c": 10.001}, "sites": [["La", "2a", 0, 0, 0], ["Ru", "4d", 0, 0.5, 0.25], ["Si", "4e", 0, 0, 0.3583]], "relaxed_in": "r²SCAN", "starting_structure": "a calculated one from the Materials Project"}, "ground_state": {"method": "r²SCAN", "program": "dft", "energy_above_hull_meV_per_atom": 0, "magnetic_order": "none"}, "notes_on_the_results": {"notes": ["The DFT code found the electrons' ground state again for the spectrum, with its own PAW datasets, at the structure that an earlier build had relaxed. The spectrum's ε₁ includes, at each photon energy, the part from the empty bands above those that are summed, and from the atoms' cores where their datasets allow that.", "The free electrons' plasma energy is 4.19 eV (3.4 across c and 5.4 along c). The plasmon is given for light polarised along c, where the crystal conducts best. That polarisation's ε₁ first rises through zero at 1.59 eV, but with an ε₂ of 11 that is too damped to count as a plasmon. The lowest zero that is sharp, or has little loss, is the plasmon at 15.28 eV.", "Up to 8 eV, the mean ε₂ of the transitions between bands has local peaks of 28 at 0.8 eV, 18 at 2.1 eV and 13 at 4.6 eV. For light polarised along c, the ε₂ of the transitions between bands is already over 1 at 0.3 eV, the lowest energy that is looked at, so no onset is given. A clear window, in which it stays under 1 just above the plasmon, is looked for only where the plasmon lies under 5 eV.", "Between 0.5 and 5 eV, a small sphere of it in water absorbs with its most prominent peak at 3.92 eV, where its cross-section for each volume is 35 μm² per μm³ and ε is 0.23 + 7.6i for the polarisation that absorbs most. By 5 eV that cross-section has risen further, to 47. The sphere's plasmon needs ε₁ near −3.5 and a small ε₂.", "From 5.26 eV to 6.62 eV, ε₁ is negative for one polarisation and positive for another, and that is the widest of several such stretches. But to count as hyperbolic it has to be larger in size than ε₂ in both, and no such range is 0.05 eV wide. Within that stretch it comes nearest at 5.52 eV, where ε is 1.7 + 7.3i across c and −3.0 + 10i along c.", "ε₁ only grazes zero at the plasmon of 15.28 eV, so a small change in ε₁ would remove that crossing. At energies just above the plasmon it stays under 0.02, and it turns negative again at 15.58 eV. Its widest positive stretch after that is from 16.09 eV to 19.59 eV."]}, "run_times": {"this_property": ["r²SCAN single point with independent-particle optics (5 atoms, 600 k-points, 50 empty bands, k·p interpolation between the k-points): 31 s on 16 vCPUs (Intel Xeon)."]}}